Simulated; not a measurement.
{"formula": "LaFe4Sb12", "space_group": "Im-3", "property": "sound speeds, the Debye temperature, and rough estimates of the thermal conductivity", "method": {"name": "Christoffel's equation for sound, starting from the crystal as relaxed in vdW-DF2", "program": "VASP 6.6.1", "in_general": "The elastic constants, from strained cells in the ground state's own method, give the speeds and the Debye temperature. Cahill's model gives the conductivity of a glass, and Slack's formula a rough one for the crystal, with no scattering calculated and the anharmonicity guessed from Poisson's ratio. In our test on 51 measured crystals, with r²SCAN's elastic constants, Slack's was typically off by a factor of 2.6, either way. The ground state's own program gives the stresses. Our own scripts fit the elastic constants to them, and apply the published formulas."}, "structure": {"cell": {"a": 9.547}, "sites": [["La", "2a", 0, 0, 0], ["Fe", "8c", 0.25, 0.25, 0.25], ["Sb", "24g", 0, 0.1609, 0.334]], "relaxed_in": "vdW-DF2", "starting_structure": "a calculated one from the Materials Project"}, "values": {"longitudinal_sound_speed_of_a_polycrystal_in_km/s": null, "shear_sound_speed_of_a_polycrystal_in_km/s": null, "Debye_mean_of_the_sound_speeds_in_km/s": null, "highest_sound_speed_in_any_direction_in_km/s": null, "lowest_sound_speed_in_any_direction_in_km/s": null, "acoustic_impedance_of_a_polycrystal_in_MRayl": null, "Debye_temperature_from_the_elastic_constants_in_K": null, "least_lattice_thermal_conductivity_at_300_K_by_Cahill's_model_in_W/(m_K)": null, "lattice_thermal_conductivity_at_300_K_by_Slack's_formula_in_W/(m_K)": null}, "notes_on_the_results": {"notes": ["Sound, from the elastic constants by VASP's vdW-DF2: not settled, since a strained cell's calculation failed."]}, "run_times": {"this_calculation": ["The learned potential PET-OMat, finite-difference Hessian to precondition DFT's relaxation (17 atoms): 12 s on 4 vCPUs (AMD EPYC).", "VASP, vdW-DF2 relaxation in a fixed cell for the elastic constants, unfinished (17 atoms, 7×7×7 k-mesh, spin-polarised): 10 h on 32 vCPUs (AMD EPYC).", "Together these used 320 vCPU-hours."]}}